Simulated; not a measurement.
{"formula": "Lu2FeAl4Ge2", "space_group": "I4/mmm", "property": "electric field gradients and quadrupole couplings", "method": {"name": "r²SCAN", "program": "dft", "known_error": "In our tests on 74 crystals, none a known magnet or with a U, 83 quadrupole couplings lay typically 10% from the measured ones, but small ones can be far off, and in four salts with nearly degenerate d orbitals Fe's Mössbauer splittings were mostly 1.6 to 3 times too large."}, "notes": ["The gradients are for atoms at rest. Vzz is the tensor's principal value of largest size. A coupling is the size of eQVzz/h, for the isotope's tabulated quadrupole moment Q (Stone, IAEA, INDC(NDS)-0833, 2021).", "Spin–orbit coupling is left out, which can move the gradients at and beside Lu. In our tests it moved some heavy elements' by next to nothing, and Bi's in Bi₂Se₃ by over half.", "The gradients are those of the magnetic state, whose order, uneven filling of the orbitals or slight distortion can give a site a gradient or an asymmetry that the structure's symmetry forbids. Where it makes a site's atoms differ, the largest is given. An NQR line leaves out the hyperfine field of that order, which would split it.", "The remaining notes are on the crystal's structure and ground state.", "r²SCAN can give a metal moments that are too large, or that the real one lacks, and can choose the wrong order."], "caution": "Some of these results are doubtful; see the notes after them.", "structure": {"cell": {"a": 4.075, "c": 19.256}, "sites": [["Lu", "4e", 0, 0, 0.1837], ["Fe", "2a", 0, 0, 0], ["Al", "8g", 0, 0.5, 0.0668], ["Ge", "4e", 0, 0, 0.333]], "relaxed_in": "r²SCAN", "starting_structure": "a calculated one, made by putting other elements into a structure from the Materials Project or the Crystallography Open Database and relaxing it with the learned potential PET-OMat"}, "values": {"sites": {"Lu": {"Vzz_1e21_V_per_m2": -0.35, "asymmetry": 0.21, "isotope": "175Lu", "quadrupole_coupling_size_MHz": 29.2, "highest_NQR_line_MHz": 6.22}, "Fe": {"Vzz_1e21_V_per_m2": 4.22, "asymmetry": 0.05}, "Al": {"Vzz_1e21_V_per_m2": 3.92, "asymmetry": 0.98, "isotope": "27Al", "quadrupole_coupling_size_MHz": 13.9, "highest_NQR_line_MHz": 3.69}, "Ge": {"Vzz_1e21_V_per_m2": 2.39, "asymmetry": 0.02, "isotope": "73Ge", "quadrupole_coupling_size_MHz": 11.3, "highest_NQR_line_MHz": 1.89}}}, "ground_state": {"method": "r²SCAN", "program": "dft", "energy_above_hull_meV_per_atom": 0, "magnetic_order": "antiferromagnetic"}, "notes_on_the_results": {"notes": ["By Löwdin's projections, Al's p orbital along the axis of Vzz holds 0.56 electrons, and the two across it 0.78 each on average. These counts move charge from anions to cations, so they compare only between sites with like neighbours, and to about 0.03 electron. In our tests such counts followed large changes of a gradient, but not always those of about 10%.", "At Lu, Fe and Ge, a coarser mesh of k-points may change the gradient by up to a quarter, or by 0.04 × 10²¹ V/m² where it is small.", "Where the asymmetry is near 1, Vzz's sign and axis say little."]}, "run_times": {"this_property": ["r²SCAN single point with electric field gradients, 2 runs (18 atoms, spin-polarised): 1.7 min (280 k-points) and 3.5 min (576 k-points) on 16 vCPUs (Intel Xeon).", "r²SCAN single point (18 atoms, 280 k-points, spin-polarised): 2.5 min on 16 vCPUs (Intel Xeon).", "Together these used 2.0 vCPU-hours."]}}